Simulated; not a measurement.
{"formula": "Hf4ZnGaC2", "space_group": "P-6m2", "property": "plasma frequency and Fermi velocity", "method": {"name": "r²SCAN", "program": "The DFT code and BoltzTraP2 26.3.1", "known_error": "In our tests on 28 metals, its plasma frequencies missed the measured ones by 13% in the median and were mostly too high, most of all in the magnets Fe and FeSn, at 1.7 and 2.6 times the measured."}, "notes": ["BoltzTraP2 interpolated the bands from 132 irreducible k-points. The sums over the Fermi surface are at 300 K, without spin–orbit coupling. The plasma frequency is Drude's, unscreened. All electrons are taken to have one mean free path λ, which isn't calculated. Correlations that make electrons heavier are left out."], "values": {"plasma_frequency_eV": 4.29, "rms_fermi_velocity_1e5_m_per_s": 5.66, "resistivity_times_mean_free_path_1e-16_ohm_m2": 15.9, "lowest_plasma_frequency_eV": 1.97, "highest_plasma_frequency_eV": 5.06, "resistivity_times_mean_free_path_along_best_axis_1e-16_ohm_m2": 11.6, "resistivity_times_mean_free_path_along_worst_axis_1e-16_ohm_m2": 60.3}, "structure": {"cell": {"a": 3.267, "c": 14.077}, "sites": [["Hf", "2g", 0, 0, 0.3406], ["Hf", "2h", "1/3", "2/3", 0.1624], ["Zn", "1a", 0, 0, 0], ["Ga", "1d", "1/3", "2/3", 0.5], ["C", "2i", "2/3", "1/3", 0.252]], "relaxed_in": "r²SCAN", "starting_structure": "a calculated one from the Open Quantum Materials Database"}, "ground_state": {"method": "r²SCAN", "program": "dft", "energy_above_hull_meV_per_atom": 70, "magnetic_order": "none"}, "notes_on_the_results": {"notes": ["The plasma frequency is 5.06 eV in the ab plane and 1.97 along c, with a root mean square of 4.29. On their own k-mesh, these sums have 0.36 states per eV and atom at the Fermi level.", "The resistivity times λ is 11.6 × 10⁻¹⁶ Ω m² in the ab plane and 60.3 along c, with a harmonic mean of 15.9."]}, "run_times": {"this_property": ["r²SCAN single point with band energies, 2 runs (8 atoms, 432 k-points): 19 s (bands at 72 k-points) and 26 s (bands at 132 k-points) on 4 vCPUs (AMD EPYC).", "r²SCAN single point with band energies (8 atoms, 432 k-points, bands at 320 k-points): 24 s on 16 vCPUs (AMD EPYC).", "BoltzTraP2, band interpolation and Boltzmann transport, 2 runs (8 atoms, 5 bands): 6 s (72 irreducible k-points) and 6 s (132 irreducible k-points) on 4 vCPUs (AMD EPYC).", "Together these used 10 vCPU-minutes."]}}